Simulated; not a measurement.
{"material": "amorphous Sb₃₂As₂₅Te₄₃", "family": "selector and phase-change alloys", "design": {"base": "Te", "second": "Sb", "second_percent": 32, "third": "As", "third_percent": 25, "fourth": null, "fourth_percent": 0}, "nominal_atomic_percent": {"As": 25.0, "Sb": 32.0, "Te": 43.0}, "method": "One cell of this glass, which learned potentials quenched from the melt and DFT then relaxed. One cell's values scatter about the glass's. The melts were cooled under a load, which was chosen to bring six trial glasses near their measured densities. So fast a quench leaves more disorder than a real glass has, and the composition may really crystallise or unmix. VASP then calculated the cells in r²SCAN+rVV10 at one k-point, without spin. A cell counts as relaxed if no force is over 0.15 eV/Å. A learned potential proposes how the ions follow a strain or a field, and directions in which it slides are pinned. That can leave one cell's modulus a fifth too high. The moduli are Voigt's averages, an upper bound. Neighbours are counted within 0.4 Å of the sum of their covalent radii but not across four-membered rings, and their means are over the atoms. The mean bond length averages each kind of bond's median. The formation energy is from the elements' crystals and molecules, whose runs had their own cutoff and k-meshes, with no correction. The electrons' responses are plain r²SCAN's. The spectrum is of independent electrons on a finer mesh, with the empty bands raised by HSE06's shift. Tauc's line is fitted where α is 100,000 to 400,000 per cm. The index is at 1550 nm, from that spectrum alone. The index leaves out the defects' absorption, below the Tauc gap or under 0.25 eV in r²SCAN. A nearly gapless cell's index can be a fifth from the others'.", "check_against_measurements": {"summary": "Against measurements on chalcogenide films and glasses, this method's mean error, and its root-mean-square error in a change, were: density 3% low and 4% (32 cases, and 1 with no value); Young's modulus 14% low and 20% (32 cases); index 7% high and 11% (18 cases); dielectric constant κ 4% high and 24% (8 cases, and 2 with no value); Tauc gap 22% low and 29% (27 cases). Over amorphous materials of all sorts, they were 1% high and 2% for 50 bond lengths, and 1% high and 13% for 53 coordination numbers. Between like materials the Tauc gap did no better than predicting no change. There were too few cases to judge dielectric constant κ. No formation energy or thermal conductivity was compared.", "properties": {"density": {"bar": "met", "least_change_taken_as_resolved": "10%"}, "Young's modulus": {"bar": "missed, with an error in a change of 20%, against a bar of 13% and 44% for predicting no change", "least_change_taken_as_resolved": "22%"}, "refractive index": {"bar": "missed, with an error in a change of 11%, against a bar of 3.5% and 22% for predicting no change", "least_change_taken_as_resolved": "13%"}, "mean bond length": {"bar": "missed, with an error in a change of 2.7% among films, against a bar of 2% and 22% for predicting no change", "least_change_taken_as_resolved": "4%"}, "mean coordination number": {"bar": "missed, with an error in a change of 13% (15% among films), against a bar of 10% and 69% for predicting no change", "least_change_taken_as_resolved": "17%"}}, "failed": {"Tauc gap, between like materials": "an error in a change of 29%, against a bar of 9% and 24% for predicting no change"}}, "atoms_in_the_cell": {"As": 25, "Sb": 33, "Te": 44}, "density_g_per_cm3": 5.664, "youngs_modulus_gpa": 20.131, "mean_coordination": 2.686, "mean_bond_length_angstrom": 2.767, "formation_energy_ev_per_atom": 0.049, "bulk_modulus_gpa": 17.939, "shear_modulus_gpa": 7.666, "failures": [], "structure_from_the_learned_potential": {"cubic_cell_side_angstrom": 14.758, "positions_angstrom": {"As": [[8.405, 10.741, 7.046], [0.943, 0.8, 5.453], [12.582, 4.491, 9.215], [2.962, 7.363, 13.863], [1.167, 13.398, 7.796], [2.543, 12.253, 6.073], [7.343, 10.227, 2.904], [3.157, 14.465, 5.214], [4.74, 11.862, 7.154], [3.007, 14.46, 9.023], [2.751, 4.85, 11.045], [14.625, 11.467, 13.087], [3.869, 5.845, 0.826], [11.06, 8.02, 7.72], [1.808, 9.21, 0.255], [7.966, 1.182, 0.449], [10.332, 9.651, 5.977], [6.956, 8.149, 1.468], [4.397, 0.618, 7.182], [5.117, 4.559, 10.354], [4.176, 12.341, 9.51], [4.654, 7.715, 2.295], [10.532, 5.227, 3.6], [8.774, 4.456, 2.107], [10.293, 7.561, 2.81]], "Sb": [[5.976, 2.612, 1.553], [2.539, 5.502, 4.932], [5.114, 5.218, 7.75], [9.658, 12.505, 8.664], [5.533, 6.787, 11.829], [1.698, 9.671, 12.32], [13.183, 9.441, 8.532], [4.583, 9.158, 6.953], [9.478, 1.756, 9.802], [1.897, 6.137, 8.846], [10.155, 13.292, 0.745], [0.783, 1.94, 3.038], [0.893, 13.577, 11.812], [1.868, 2.402, 10.529], [0.71, 6.064, 13.1], [5.05, 13.828, 3.017], [9.177, 5.131, 7.566], [12.842, 4.807, 2.197], [0.001, 2.124, 12.778], [12.809, 7.662, 3.673], [10.248, 4.714, 14.634], [11.701, 14.435, 5.479], [7.992, 12.591, 5.084], [7.868, 10.888, 13.064], [11.676, 7.314, 12.086], [14.095, 11.435, 0.97], [1.596, 9.58, 3.853], [9.563, 1.924, 2.479], [3.741, 11.05, 0.776], [8.145, 7.528, 10.783], [12.088, 12.234, 12.567], [6.276, 13.323, 12.959], [11.106, 1.311, 12.162]], "Te": [[1.762, 12.828, 1.862], [11.527, 2.373, 8.004], [7.314, 7.253, 7.938], [13.09, 14.421, 10.612], [1.359, 6.921, 2.8], [13.071, 14.004, 0.303], [8.612, 14.608, 6.98], [5.818, 9.12, 14.071], [8.662, 7.91, 4.845], [7.148, 12.454, 1.275], [9.289, 7.508, 13.611], [5.012, 10.523, 4.048], [14.424, 7.415, 10.18], [3.198, 3.324, 3.314], [5.278, 6.186, 4.344], [3.153, 2.912, 7.226], [7.204, 10.195, 10.429], [3.934, 0.681, 0.972], [7.081, 3.354, 6.941], [13.328, 7.636, 14.334], [12.781, 6.61, 6.297], [0.076, 3.63, 8.277], [11.946, 2.402, 0.854], [3.601, 11.948, 12.794], [6.692, 1.17, 3.996], [11.333, 10.037, 10.69], [10.544, 12.493, 3.746], [13.855, 3.628, 4.542], [14.2, 13.7, 4.312], [3.812, 8.367, 9.704], [1.152, 3.823, 14.732], [9.188, 4.547, 10.365], [12.193, 12.465, 7.419], [6.467, 13.582, 10.074], [13.607, 10.291, 4.278], [11.011, 10.647, 0.252], [12.682, 3.941, 11.881], [5.979, 5.076, 14.21], [0.946, 11.568, 9.706], [3.977, 1.445, 12.409], [8.546, 2.877, 13.276], [9.352, 13.664, 12.545], [1.785, 8.837, 6.584], [5.762, 1.866, 10.367]]}}, "structure_relaxed_by_dft": {"cubic_cell_side_angstrom": 14.997, "positions_angstrom": {"As": [[8.778, 10.861, 7.225], [0.937, 0.75, 5.577], [12.733, 4.488, 9.567], [3.08, 7.501, 14.062], [1.165, 13.431, 8.001], [2.641, 12.461, 6.245], [7.35, 10.57, 2.941], [3.196, 14.716, 5.427], [4.839, 12.081, 7.339], [2.918, 14.607, 9.254], [2.658, 4.831, 11.052], [14.634, 11.714, 13.351], [4.027, 6.074, 0.849], [11.41, 8.212, 7.79], [1.624, 9.151, 0.255], [8.166, 1.333, 0.532], [10.723, 9.873, 6.055], [7.153, 8.465, 1.455], [4.312, 0.668, 7.467], [5.116, 4.669, 10.602], [4.243, 12.576, 9.692], [4.861, 7.974, 2.286], [10.852, 5.334, 3.768], [8.967, 4.557, 2.363], [10.657, 7.644, 2.924]], "Sb": [[6.134, 2.739, 1.656], [2.864, 5.725, 4.984], [5.065, 5.22, 7.966], [9.989, 12.656, 8.853], [5.52, 6.995, 11.973], [0.574, 9.342, 12.765], [13.57, 9.641, 8.601], [4.679, 9.35, 7.181], [9.612, 1.87, 10.028], [1.74, 6.228, 8.886], [10.25, 13.539, 0.616], [0.924, 1.976, 3.184], [1.013, 13.656, 12.041], [1.859, 2.283, 10.683], [1.077, 5.831, 13.165], [5.187, 14.081, 3.095], [9.206, 5.198, 7.686], [13.121, 4.847, 2.278], [0.036, 1.813, 12.906], [13.181, 7.802, 3.824], [10.396, 4.964, 0.141], [11.936, 14.618, 5.569], [8.282, 12.774, 5.312], [7.906, 11.149, 13.207], [11.754, 7.034, 12.194], [14.054, 11.698, 0.959], [1.732, 9.786, 3.884], [9.805, 2.017, 2.567], [3.419, 11.137, 0.617], [8.174, 7.679, 10.878], [12.207, 12.512, 12.503], [6.02, 13.421, 13.15], [11.152, 1.486, 12.506]], "Te": [[1.662, 13.198, 1.407], [11.769, 2.317, 8.314], [7.352, 7.306, 8.109], [13.511, 14.565, 10.786], [1.565, 7.102, 2.905], [13.071, 14.281, 0.368], [8.911, 14.849, 7.12], [5.968, 9.301, 14.245], [8.997, 8.237, 4.867], [6.973, 12.647, 1.246], [9.449, 7.4, 13.808], [5.089, 10.7, 4.238], [14.392, 7.305, 10.153], [3.274, 3.52, 3.283], [5.574, 6.388, 4.258], [3.162, 2.997, 7.295], [7.41, 10.405, 10.54], [4.112, 0.773, 1.075], [7.073, 3.456, 7.049], [13.515, 7.945, 14.214], [13.062, 6.66, 6.38], [14.975, 3.695, 8.508], [12.2, 2.481, 0.957], [3.709, 11.766, 12.836], [6.879, 1.187, 4.041], [11.638, 10.413, 10.548], [10.703, 12.784, 3.78], [14.145, 3.639, 4.6], [14.466, 13.928, 4.314], [3.712, 8.46, 9.857], [1.31, 3.604, 14.804], [9.284, 4.66, 10.495], [12.478, 12.676, 7.527], [6.479, 13.926, 10.32], [13.944, 10.416, 4.465], [11.131, 10.888, 0.152], [12.987, 4.126, 12.277], [6.017, 5.146, 14.35], [1.241, 11.523, 9.831], [3.989, 1.6, 12.562], [8.837, 3.049, 13.634], [9.426, 14.122, 12.775], [1.929, 9.063, 6.635], [5.849, 1.915, 10.576]]}}, "run_times": ["melt and quench on a learned NEP in LAMMPS, and an anneal on PET-MAD-S 1.6, 6 runs (98 to 102 atoms): 696 to 871 s each on 4 vCPUs (Intel Xeon).", "r²SCAN+rVV10 relaxation in VASP, 6 runs (98 to 102 atoms): 811 to 1,657 s each on 16 vCPUs (AMD EPYC, Intel Xeon).", "r²SCAN response to a field in VASP, 3 runs (98 to 102 atoms): 1,653 to 4,015 s each on 16 vCPUs (AMD EPYC, Intel Xeon).", "r²SCAN+rVV10 force constants in VASP, 3 runs (98 to 102 atoms): 369 to 1,013 s each on 16 vCPUs (AMD EPYC, Intel Xeon).", "r²SCAN+rVV10 elastic constants in VASP, 6 runs (98 to 102 atoms): 819 to 1,626 s each on 16 vCPUs (AMD EPYC, Intel Xeon).", "HSE06 levels in VASP, 4 runs (98 to 102 atoms): 154 to 227 s each on 16 vCPUs (AMD EPYC, Intel Xeon).", "r²SCAN optical spectrum in VASP, 4 runs (98 to 102 atoms): 540 to 665 s each on 16 vCPUs (AMD EPYC, Intel Xeon).", "r²SCAN response to a field in VASP, with no result: 74 s on 16 vCPUs (AMD EPYC)."]}